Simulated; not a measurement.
{"formula": "Ti2RuIr", "space_group": "P4/mmm", "property": "relaxed structure and formation energy", "method": {"name": "r²SCAN", "program": "dft", "known_error": "On alloys and other crystals with few anions or none in our tests, it missed measured formation enthalpies by 0.05 eV per atom and volumes by 1.5% on average. Its competing phases and elements may have used any of our builds. Put on one zero, their energies agreed within 0.13 meV per atom in nine of ten, but about one magnetic run in fifty ended in another state."}, "notes": ["The values with spin–orbit coupling rest on a further run, with no atom moved. All the others leave it out.", "The hull is built from a list of measured and predicted phases of these elements, in the same method. Most of those were relaxed by a learned potential and then loosely by DFT, which in a few left the potential's cell as it was.", "In our tests the cohesive energies of 22 transition metals missed by 0.4 eV per atom on average, and a compound carries its elements' errors in proportion.", "The states at the Fermi level are averaged over about 0.1 eV.", "The formation energy is relative to ω-Ti (lower in r²SCAN than its usual form), hcp Ru and fcc Ir."], "values": {"formation_energy_eV_per_atom": -0.871, "energy_above_hull_meV_per_atom": 31, "cohesive_energy_eV_per_atom": 6.57, "band_gap_eV": 0.0, "states_at_fermi_level_per_eV_per_atom": 0.67, "unenhanced_sommerfeld_coefficient_mJ_per_K2_per_mol_of_atoms": 1.57, "density_g_per_cm3": 11.04, "volume_Å3_per_atom": 14.63, "magnetic_order": "none", "formation_energy_with_spin_orbit_eV_per_atom": -0.868, "band_gap_with_spin_orbit_eV": 0.0, "states_at_fermi_level_with_spin_orbit_per_eV_per_atom": 0.68, "dimensions_of_bonding": 3, "is_polar": false, "nearest_neighbours_Å": {"Ti–Ir": 2.67, "Ti–Ru": 2.67}, "neighbours": {"Ti": "4 Ru at 2.67 Å, 4 Ir at 2.67 Å and 6 Ti (4 at 3.03 and 2 at 3.18 Å)", "Ru": "8 Ti at 2.67 Å, 4 Ir at 3.03 Å and 2 Ru at 3.18 Å", "Ir": "8 Ti at 2.67 Å and 4 Ru at 3.03 Å"}, "shortest_distances_of_other_pairs_Å": {"Ir–Ir": 3.18}, "lowest_mixture_of_other_formulas": [{"formula": "Ti6Ru5Ir", "space_group": "Immm", "share_of_atoms": 0.6, "formation_energy_eV_per_atom": -0.865, "structure_is_from": "Alexandria"}, {"formula": "TiIr", "space_group": "Cmmm", "share_of_atoms": 0.4, "formation_energy_eV_per_atom": -0.957, "structure_is_from": "OQMD"}], "energy_above_that_mixture_meV_per_atom": 31}, "structure": {"cell": {"a": 4.287, "c": 3.184}, "sites": [["Ti", "2e", 0, 0.5, 0.5], ["Ru", "1a", 0, 0, 0], ["Ir", "1c", 0.5, 0.5, 0]], "relaxed_in": "r²SCAN", "before_relaxation": {"source": "a calculated one from the Open Quantum Materials Database", "space_group": "Cmmm", "cell": {"a": 6.428, "b": 8.543, "c": 4.289}, "sites": [["Ti", "2a", 0, 0, 0], ["Ti", "2b", 0.5, 0, 0], ["Ti", "4j", 0, 0.2423, 0.5], ["Ru", "4e", 0.25, 0.25, 0], ["Ir", "4h", 0.2605, 0, 0.5]]}}, "notes_on_the_results": {"notes": ["DFT reaches this structure both by itself and after a learned potential has taken the relaxation's first steps. No distortion of lower symmetry was looked for, except any that an order of spins or orbitals brings, so the crystal may be unstable against one.", "The crystal's relaxation began in space group Cmmm with 8 atoms in the primitive cell, and ended within 0.03 Å of the higher symmetry of space group P4/mmm.", "Another structure of this formula, one from the Materials Project in space group Fm-3m, lies 4 meV per atom above the crystal, which counts as a tie, and has nearly the same volume.", "No lower state came from starting with parallel or opposed spins."]}, "run_times": {"relaxation_and_ground_state": ["The learned potential PET-MAD, first guess at the structure, which DFT may not use (8 atoms): 9 s on 4 vCPUs (AMD EPYC).", "r²SCAN single point, 20 runs: from 5 s (4 atoms, 512 k-points, light settings) to 19 s (8 atoms, 256 k-points, spin-polarised, light settings) on 4 vCPUs, summing to 3.8 min.", "r²SCAN single point, 3 runs (16 atoms, spin-polarised, light settings): from 10 s (128 k-points) to 16 s (144 k-points) on 16 vCPUs, summing to 39 s.", "r²SCAN relaxation, 3 runs: from 8 s (4 atoms, 3,388 k-points, 5 steps) to 15 s (8 atoms, 720 k-points, 5 steps) on 16 vCPUs (AMD EPYC), summing to 37 s.", "r²SCAN relaxation, 2 runs: 10 s (4 atoms, 576 k-points, 4 steps) and 16 s (8 atoms, 175 k-points, 7 steps) on 4 vCPUs.", "r²SCAN single point with band energies (4 atoms, 768 k-points, bands at 333 k-points): 7 s on 4 vCPUs (Intel Xeon).", "r²SCAN single point with density of states (4 atoms, 2,662 k-points): 15 s on 4 vCPUs (Intel Xeon).", "r²SCAN+SOC single point with density of states (4 atoms, 2,662 k-points): 19 s on 16 vCPUs (AMD EPYC).", "Together these used 44 vCPU-minutes."]}}